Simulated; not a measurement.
{"formula": "NiTi3S6", "space_group": "P-31c", "property": "magnetic ordering temperature, exchange couplings and magnons", "method": {"name": "r²SCAN linear response, with a classical Monte Carlo", "program": "The DFT code and UppASD 6.0.2"}, "notes": ["The spins are turned slightly, with all the electrons free to relax, and the energy is mapped on E = −Σ J e·e over pairs of unit vectors, so a positive J favours parallel spins.", "The Curie–Weiss temperature is much rougher than an ordering temperature, and can have the wrong sign where couplings compete.", "A coupling's neighbours are the number of such pairs that an atom of its first site has, on average.", "An element's sites are numbered as they come in the structure.", "The remaining notes are on the crystal's structure and ground state.", "Without a U, r²SCAN can turn an insulating sulfide or selenide with moments into a metal, as r²SCAN did GaV₄S₈ in our tests, though most such metals had no gap in HSE06 either.", "r²SCAN can give a metal moments that are too large, or that the real one lacks, and can choose the wrong order."], "caution": "Some of these results are doubtful; see the notes after them.", "structure": {"cell": {"a": 5.899, "c": 11.382}, "sites": [["Ni", "2c", "1/3", "2/3", 0.25], ["Ti", "2b", 0, 0, 0], ["Ti", "4f", "1/3", "2/3", 0.5069], ["S", "12i", 0.0063, 0.337, 0.1262]], "relaxed_in": "r²SCAN", "starting_structure": "a calculated one from the Materials Project"}, "values": {"curie_temperature_K": 188, "mean_field_temperature_K": 249, "curie_weiss_temperature_K": -181, "model_keeps_the_order": true, "magnon_bandwidth_meV": 262, "mean_spins_with_what_they_induce_μB": {"Ni": 0.76, "Ti1": 0.48}, "chief_couplings": [{"pair": "Ni–Ti1", "distance_Å": 4.44, "neighbours": 6, "spins": "opposed", "J_meV": -9.9}, {"pair": "Ni–Ti1", "distance_Å": 7.38, "neighbours": 6, "spins": "opposed", "J_meV": -0.5}, {"pair": "Ti1–Ti1", "distance_Å": 5.69, "neighbours": 2, "spins": "parallel", "J_meV": -1.4}, {"pair": "Ni–Ni", "distance_Å": 5.9, "neighbours": 6, "spins": "parallel", "J_meV": -1.4}, {"pair": "Ni–Ni", "distance_Å": 8.88, "neighbours": 6, "spins": "parallel", "J_meV": 3.7}]}, "ground_state": {"method": "r²SCAN", "program": "dft", "energy_above_hull_meV_per_atom": 0, "magnetic_order": "ferrimagnetic"}, "notes_on_the_results": {"notes": ["In this calculation it is a metal. The moment on Ti2 (0.24 μB) counts as induced, and not as a spin. Induced moments are by Hirshfeld's partitioning.", "All of one atom's couplings add up to: Ni +71.4, Ti1 +56.3 meV. In such a sum each counts as positive where it favours this order. The model fades them out between 12 and 24 Å, and each sum is of the faded ones, though the chief couplings are given whole. In the model, parallel spins lie 60 meV per spin above this order, with the structure held.", "In the model this order is stable against every small turn, so no spiral, canting or other order lies lower.", "Moments this small change their size as they turn, which the model leaves out, so the temperatures may be wrong by a factor of two or more. In a ferrimagnet the Curie–Weiss temperature describes only the susceptibility far above the transition, and says little about the transition itself.", "The magnons are from linear spin-wave theory without anisotropy, and the stiffness D of ħω = Dq² is 3410 meV Å². That is an exchange stiffness A of 2.2 pJ/m. But the long waves depend too much on distant couplings for that to be given as a value. The higher magnons would be broadened by the electrons' spin flips. The model holds these small moments at a fixed size, so its magnons may be far off.", "The response is on a k-mesh of 324 points, with a smearing of 0.1 eV.", "A metal's distant couplings converge slowly. In our test on 142 metals of up to 16 atoms, by the force theorem, a k-mesh 1.5 times as fine, with the couplings faded out by 36 Å, changed the mean-field temperature by a median 1%. It changed those stiffnesses and magnon speeds that we would give as values by a median 3%, and one in ten by over 14%, and it reversed the order's stability against small turns in 9 of the metals."]}, "run_times": {"this_property": ["r²SCAN single point (20 atoms, 48 k-points, spin-polarised, light settings): 9 s on 4 vCPUs (AMD EPYC).", "r²SCAN single point with exchange couplings (20 atoms, 324 k-points, spin-polarised): 7.9 min on 16 vCPUs (Intel Xeon).", "UppASD, classical Heisenberg Monte Carlo temperature scan with the model's ground state and spin waves (4 spins and 1,326 couplings per cell, supercells of some thousands of spins): 5.4 min on 2 vCPUs (AMD EPYC).", "Together these used 2.3 vCPU-hours."]}}